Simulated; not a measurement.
{"conductor": "Al3Ti (D022)", "space_group": "I4/mmm (139)", "shape": "a free-standing wire along [110]", "atoms_in_the_bare_cut's_repeat": "Al18Ti6", "nominal_diameter_nm_at_r²SCAN's_lattice": 0.94, "series": ["The wires of Al3Ti (D022) along [110]"], "about": "The ballistic conductance counts the channels that are open along the current, with the atoms at rest. It's the most that this perfect periodic structure could pass, with ideal contacts, and isn't a resistivity: a real line conducts far less once it's longer than a mean free path, and roughness can scatter its surface's states most.", "method": "Plane-wave PAW DFT in VASP, in r²SCAN, PBEsol and RPBE, at 450 eV, with the datasets Al and Ti_pv, about 11 Å of vacuum and no dipole correction. The structure is r²SCAN's, and in PBEsol and RPBE it's scaled evenly to that method's own bulk volume, without being relaxed again. The self-consistent run, which gives the work function, has a Gaussian smearing of 0.06 eV, and k-points that span 60 Å or more. In its fixed potential we took the bands and their slopes at 36 k-points in r²SCAN, on a mesh that is 3 times as fine near the Fermi level. Our own script then continued each level linearly across its cell of that mesh, found the chemical potential at 300 K, and averaged the number of open channels over the electrons' energies. The bulk's values are calculated likewise, along the same direction. The nominal diameter and cross-section are those of a cylinder that holds the conductor's atoms at the bulk's mean volume for an atom. The excess energy is at 0 K, over as much of the bulk crystal as its atoms make. 1 fΩ m² is 10⁻¹⁵ Ω m², and one quantum is 77.5 µS.", "structure_found_by": "Of the round cuts of about this diameter through the crystal, we took the one that breaks the fewest bonds for its girth and keeps near the formula, by a count of bonds and not by DFT. It keeps r²SCAN's bulk lattice along its axis, in the shortest repeat. PBEsol relaxed all its atoms, both as cut and from a shaken start with no symmetry. The shaken one ended no lower, to within 8 meV, so r²SCAN then relaxed the other. Longer repeats and other packings weren't searched, so it needn't be the lowest form, and a real wire might reconstruct or break up. r²SCAN's relaxation has 0.1 eV of smearing, and k-points that span 80 Å or more. With those it also tried a start with parallel moments and one with mixed signs. The cell is 0.253 eV lower with moments, so it was relaxed again with them. r²SCAN's final run at that structure had a largest moment of 1.36 μB and a conductance along [110] of 0.276 per fΩ m². Another start ended in a different state, 3.6 meV higher, with a largest moment of 1.24 μB. We then relaxed the wire once more from that start, with k-points that span 150 Å and the final run's smearing, and with each stage taking the last one's density. On those k-points it ended 78 meV below the earlier structure, which wasn't relaxed again, and on the final run's it lay 83 meV below the first state. The results are all at this last structure, where the other methods start from its moments, and take a start from larger ones only if it ends over 3 meV lower. Another magnetic order may be lower still.", "tests": "Our sums gave free electrons' exact conductance within 1% in one, two and three dimensions, but they can miscount at a node or a small gap, usually upwards, unless the mesh there is very fine. Several metals' bulk conductances are within about 1% of those that a second code, our DFT code, gave by another method, and CoSi's and CuAl2's within 3%. A finer mesh moved most tested bulks' by at most about 1%. In six wires, of Cu, Ru, Mo, NiAl, CoSi and NbAs, a cutoff of 600 eV, 5 Å more vacuum or denser k-points in the self-consistent run moved r²SCAN's conductance by at most 1.3%, its excess energy by 0.2% and its work function by 0.09 eV (2%). Two other settings matter more. ", "lab_check": "The conductance hasn't been checked against measurements. The work functions missed our check, on 24 clean faces of ten elements, in films of 1.5 nm or more, against Derry, Kern and Worth's recommended values (as arXiv:1902.07811 quotes them). On average r²SCAN's were 0.28 eV (5.9%) off, PBEsol's 0.20 eV (4.2%) and RPBE's 0.41 eV (8.7%), mostly too low, where our mark was 5%. Their changes between faces were 38 to 43% off, against a mark of 35%, though about 89% had the right sign.", "doubts": ["Some of these results are doubtful; see the notes after them."], "results": {"r²SCAN": {"ballistic_conductance_along": {"[110]": {"in_quanta_of_2e2_over_h": 2.39, "per_area_of_the_cross_section_per_fOhm_m2": 0.267, "the_bulk's_per_fOhm_m2": 0.494, "over_the_bulk's": 0.541, "quanta_with_the_chemical_potential_shifted_by_eV": {"-0.2": 3.13, "-0.1": 2.15, "+0.1": 3.05, "+0.2": 3.55}, "percent_in_the_up_spin": 35, "conductivity_over_the_bulk's_if_all_states_had_one_lifetime": 0.381}}, "density_of_states_at_the_chemical_potential_per_eV_and_atom_of_the_conductor": 0.27, "the_bulk's_density_of_states": 0.395, "work_function_eV": 4.05, "excess_energy_eV_per_atom": 0.754, "excess_energy_per_nominal_surface_J_m2": 1.82, "moments_in_the_atoms'_spheres_muB": {"least": -0.01, "most": 1.2, "sum": 5.03}}, "PBEsol": {"lengths_scaled_by": 0.999, "ballistic_conductance_along": {"[110]": {"in_quanta_of_2e2_over_h": 3.59, "per_area_of_the_cross_section_per_fOhm_m2": 0.402, "the_bulk's_per_fOhm_m2": 0.49, "over_the_bulk's": 0.821, "quanta_with_the_chemical_potential_shifted_by_eV": {"-0.2": 3.98, "-0.1": 3.82, "+0.1": 3.03, "+0.2": 3.64}, "percent_in_the_up_spin": 47, "conductivity_over_the_bulk's_if_all_states_had_one_lifetime": 0.403}}, "density_of_states_at_the_chemical_potential_per_eV_and_atom_of_the_conductor": 0.809, "the_bulk's_density_of_states": 0.424, "work_function_eV": 4.07, "excess_energy_eV_per_atom": 0.793, "excess_energy_per_nominal_surface_J_m2": 1.91, "moments_in_the_atoms'_spheres_muB": {"least": 0.0, "most": 1.04, "sum": 3.07}}, "RPBE": {"lengths_scaled_by": 1.0133, "ballistic_conductance_along": {"[110]": {"in_quanta_of_2e2_over_h": 3.04, "per_area_of_the_cross_section_per_fOhm_m2": 0.33, "the_bulk's_per_fOhm_m2": 0.479, "over_the_bulk's": 0.69, "quanta_with_the_chemical_potential_shifted_by_eV": {"-0.2": 3.8, "-0.1": 3.51, "+0.1": 2.94, "+0.2": 3.37}, "percent_in_the_up_spin": 34, "conductivity_over_the_bulk's_if_all_states_had_one_lifetime": 0.375}}, "density_of_states_at_the_chemical_potential_per_eV_and_atom_of_the_conductor": 0.651, "the_bulk's_density_of_states": 0.438, "work_function_eV": 3.96, "excess_energy_eV_per_atom": 0.669, "excess_energy_per_nominal_surface_J_m2": 1.57, "moments_in_the_atoms'_spheres_muB": {"least": 0.0, "most": 1.09, "sum": 4.38}}}, "agreement_on_the_conductance_per_area": {"[110]": {"range_across_methods_as_percent_of_their_mean": 40, "it_is": "below the bulk's in every method"}}, "inside_the_wire": {"about": "In r²SCAN. The shares of the conductance along [110] weigh each state by its projections on the atoms' spheres, which favour d orbitals.", "a_bond_joins_atoms_of_the_ideal_cut_within_A": 3.24, "percent_of_the_bulk's_bonds_lost": 28, "mean_change_in_a_bond's_length_percent": -1.3, "widest_distance_across_between_nuclei_A": 8.0, "percent_of_atoms_that_lost_a_bond": 75, "percent_of_the_conductance_on_those": 90}, "structure_in_r²SCAN": {"repeat_A": [[5.4056, 0.0, 0.0]], "currents'_directions": {"[110]": [1.0, 0.0, 0.0]}, "atoms_A": [["Ti", 0.0, 4.802, 6.899], ["Al", 2.703, 4.801, 6.912], ["Al", 1.36, 6.137, 9.039], ["Al", 4.045, 6.137, 9.039], ["Al", 4.046, 3.465, 9.037], ["Al", 1.36, 3.465, 9.037], ["Ti", 2.703, 7.447, 6.986], ["Ti", 2.703, 2.157, 6.988], ["Al", 0.0, 7.63, 6.916], ["Al", 0.0, 1.962, 6.895], ["Al", 4.032, 6.217, 4.905], ["Al", 1.374, 3.373, 4.912], ["Al", 1.374, 6.217, 4.905], ["Al", 4.032, 3.373, 4.912], ["Ti", 2.703, 4.801, 11.193], ["Al", 0.0, 4.801, 11.073], ["Al", 4.055, 8.82, 8.964], ["Al", 1.35, 0.785, 8.96], ["Al", 1.351, 8.82, 8.964], ["Al", 4.056, 0.785, 8.96], ["Ti", 0.0, 7.504, 11.023], ["Ti", 0.0, 2.097, 11.024], ["Al", 2.703, 7.606, 10.995], ["Al", 2.703, 1.996, 10.993]], "their_moments_muB": [0.81, 0.0, 0.0, 0.0, -0.01, -0.01, 0.45, 0.39, 0.01, 0.01, 0.02, 0.02, 0.02, 0.02, 1.2, 0.01, -0.01, 0.0, -0.01, 0.0, 1.05, 1.06, 0.0, 0.0]}, "notes_on_the_results": {"doubts": ["It has moments in r²SCAN, unlike the bulk in these runs. r²SCAN tends to overestimate a metal's moments, so they may be too large or spurious.", "In r²SCAN two starts ended in different states of the spins, and this is the lowest that we found."]}, "run_times": ["r²SCAN relaxation of a bulk crystal, in VASP, 2 runs (4 atoms): 65 to 144 s each on 16 vCPUs (AMD EPYC).", "r²SCAN bands of a bulk crystal, in VASP (4 atoms): 1,360 s on 32 vCPUs (Intel Xeon).", "PBEsol relaxation of a bulk crystal, in VASP, 2 runs (4 atoms): 24 to 29 s each on 16 vCPUs (AMD EPYC, Intel Xeon).", "PBEsol bands of a bulk crystal, in VASP (4 atoms): 480 s on 32 vCPUs (AMD EPYC).", "RPBE relaxation of a bulk crystal, in VASP, 2 runs (4 atoms): 26 to 50 s each on 16 vCPUs (AMD EPYC).", "RPBE bands of a bulk crystal, in VASP (4 atoms): 1,020 s on 32 vCPUs (AMD EPYC).", "PBEsol relaxation of a wire, in VASP, 2 runs (24 atoms): 179 to 266 s each on 32 vCPUs (AMD EPYC).", "r²SCAN relaxation of a wire, in VASP, 2 runs (24 atoms): 432 to 1,037 s each on 32 vCPUs (AMD EPYC).", "r²SCAN single point of a wire, in VASP, 7 runs (24 atoms): 196 to 583 s each on 32 vCPUs (AMD EPYC, Intel Xeon).", "r²SCAN relaxation of a wire, in VASP, which ended unfinished (24 atoms): 2,814 s on 32 vCPUs (AMD EPYC).", "r²SCAN bands of a wire, in VASP (24 atoms): 1,754 s on 32 vCPUs (AMD EPYC).", "r²SCAN single point of a bulk crystal, in VASP (4 atoms): 271 s on 16 vCPUs (Intel Xeon).", "PBEsol bands of a wire, in VASP, 2 runs (24 atoms): 818 to 934 s each on 32 vCPUs (AMD EPYC, Intel Xeon).", "PBEsol single point of a wire, in VASP, 2 runs (24 atoms): 171 to 210 s each on 32 vCPUs (Intel Xeon).", "PBEsol single point of a bulk crystal, in VASP (4 atoms): 86 s on 16 vCPUs (Intel Xeon).", "RPBE bands of a wire, in VASP, 2 runs (24 atoms): 867 to 1,089 s each on 32 vCPUs (AMD EPYC, Intel Xeon).", "RPBE single point of a wire, in VASP, 2 runs (24 atoms): 176 to 309 s each on 32 vCPUs (AMD EPYC, Intel Xeon).", "RPBE single point of a bulk crystal, in VASP (4 atoms): 83 s on 16 vCPUs (AMD EPYC).", "r²SCAN relaxation and then bands of a wire, in VASP (24 atoms): 3,457 s on 32 vCPUs (Intel Xeon)."]}